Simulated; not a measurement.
{"formula": "NiPd2Pt", "space_group": "P4/mmm", "property": "plasma frequency and Fermi velocity", "method": {"name": "r²SCAN", "program": "The DFT code and BoltzTraP2 26.3.1", "known_error": "In our tests on 28 metals, its plasma frequencies missed the measured ones by 13% in the median and were mostly too high, most of all in the magnets Fe and FeSn, at 1.7 and 2.6 times the measured."}, "notes": ["BoltzTraP2 interpolated the bands from 819 irreducible k-points. The sums over the Fermi surface are at 300 K, without spin–orbit coupling. The plasma frequency is Drude's, unscreened. All electrons are taken to have one mean free path λ, which isn't calculated. Correlations that make electrons heavier are left out.", "These are the figures of the magnetic order that is given, and can change much with that order.", "The remaining notes are on the crystal's structure and ground state.", "r²SCAN can give a metal moments that are too large, or that the real one lacks, and can choose the wrong order."], "caution": "The crystal's structure or ground state is in some doubt; see the notes after the results.", "structure": {"cell": {"a": 2.744, "c": 7.448}, "sites": [["Ni", "1a", 0, 0, 0], ["Pd", "2h", 0.5, 0.5, 0.2271], ["Pt", "1b", 0, 0, 0.5]], "relaxed_in": "r²SCAN", "starting_structure": "a calculated one from the Alexandria database"}, "values": {"plasma_frequency_eV": 6.4, "rms_fermi_velocity_1e5_m_per_s": 5.32, "resistivity_times_mean_free_path_1e-16_ohm_m2": 7.7, "lowest_plasma_frequency_eV": 5.53, "highest_plasma_frequency_eV": 6.8, "resistivity_times_mean_free_path_along_best_axis_1e-16_ohm_m2": 6.97, "resistivity_times_mean_free_path_along_worst_axis_1e-16_ohm_m2": 9.74, "spin_polarisation_of_current_percent": 17}, "ground_state": {"method": "r²SCAN", "program": "dft", "energy_above_hull_meV_per_atom": 42, "magnetic_order": "ferromagnetic"}, "notes_on_the_results": {"notes": ["The plasma frequency is 6.80 eV in the ab plane and 5.53 along c, with a root mean square of 6.40.", "The resistivity times λ is 6.97 × 10⁻¹⁶ Ω m² in the ab plane and 9.74 along c, with a harmonic mean of 7.70.", "The mean plasma frequency is 4.90 eV for the majority spin and 4.12 eV for the minority spin, which add in squares. In these sums the two spins have 0.16 and 0.61 states per eV and atom, with root-mean-square velocities of 8.94 and 3.85 × 10⁵ m/s. With one relaxation time, the current's spin polarisation is 17%, in favour of the majority spin.", "The remaining notes are on the crystal's structure and ground state.", "The crystal lies 42 meV per atom above another structure of this formula, one built by analogy with a form of CoPd₂Pt, in space group P4mm."]}, "run_times": {"this_property": ["r²SCAN single point with band energies, 5 runs (4 atoms, 3,888 k-points, spin-polarised): from 9 s (bands at 315 k-points) to 37 s (bands at 819 k-points) on 16 vCPUs, summing to 2.0 min.", "BoltzTraP2, band interpolation and Boltzmann transport, 3 runs (4 atoms, 19 bands): from 31 s (315 irreducible k-points) to 40 s (819 irreducible k-points) on 4 vCPUs (Intel Xeon), summing to 1.7 min.", "Together these used 39 vCPU-minutes."]}}